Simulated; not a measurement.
{"formula": "HfRhAl", "space_group": "P-62m", "property": "Bader charges", "method": {"name": "r²SCAN, with Bader's analysis of the density", "program": "our DFT code", "known_error": "In our tests on over 100 crystals, our DFT code's and VASP's mean charges of an element differed by 0.01 e in the median, and by about 0.3 e at most, in perchlorates, where our DFT code's match a calculation with all the electrons."}, "notes": ["Sites are numbered by element in the order of the structure's list, and are given only where an element's atoms differ by 0.05 e or more.", "A Bader charge is not an oxidation state: in a salt it's usually smaller, and in an alloy it also counts how the atoms share the space.", "Our own script averages the atoms' charges, and gives any maximum of the density on a bond between two like atoms of a non-metal or metalloid to those atoms.", "Electrons between the atoms, as in an electride, count as an atom's unless the density has a maximum there.", "The values leave out spin–orbit coupling."], "caution": "The crystal's structure or ground state is in some doubt; see the notes after the results.", "values": {"mean_charges_e": {"Hf": 1.61, "Rh": -2.92, "Al": 1.31}, "charges_of_unlike_sites_e": {"Rh1": -3.37, "Rh2": -2.7}, "mean_basin_volumes_Å3": {"Hf": 13.9, "Rh": 27.1, "Al": 9.4}}, "structure": {"cell": {"a": 7.174, "c": 3.392}, "sites": [["Hf", "3f", 0.4035, 0, 0], ["Rh", "1a", 0, 0, 0], ["Rh", "2d", "1/3", "2/3", 0.5], ["Al", "3g", 0.7402, 0, 0.5]], "relaxed_in": "r²SCAN", "starting_structure": "a calculated one from the Open Quantum Materials Database"}, "ground_state": {"method": "r²SCAN", "program": "our DFT code", "energy_above_hull_meV_per_atom": 9, "magnetic_order": "none"}, "notes_on_the_results": {"notes": ["The remaining notes are on the crystal's structure and ground state.", "The crystal lies 9 meV per atom above another structure of this formula, one from our own calculations in space group Pnma."]}, "run_times": {"this_property": ["Our DFT code, r²SCAN single point with Bader charges (9 atoms, 686 k-points): 42 s on 4 vCPUs (AMD EPYC)."]}}